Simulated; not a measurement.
{"formula": "Ta2Sn", "space_group": "I4/mmm", "property": "Mössbauer parameters", "of": {"nucleus": "119Sn"}, "method": {"name": "r²SCAN", "program": "dft", "known_error": "In our tests its isomer shifts missed 27 measured ones by 0.12 mm/s on average, and its splittings were typically a quarter off, and too large for tin(II)."}, "notes": ["The parameters are for atoms at rest. Velocities are for the γ ray of 23.87 keV. The splitting has the sign of eQVzz, for the excited level's tabulated quadrupole moment Q of −132 mb (Stone, IAEA, INDC(NDS)-0833, 2021).", "The isomer shift is against CaSnO₃ or SnO₂, from the density at the nucleus by a straight line that is fitted to the measured shifts of 27 sites. How well it ranks similar crystals hasn't been tested.", "Spin–orbit coupling is left out, which can move the gradients at and beside Ta and Sn. In our tests it moved some heavy elements' by next to nothing, and Bi's in Bi₂Se₃ by over half.", "The remaining notes are on the crystal's structure and ground state.", "r²SCAN puts grey tin, the reference for Sn, about 0.1 eV per atom too far below white tin, the metal (against the real difference in Mehl et al., arXiv:2010.07168). So a metal's formation energy can be about 0.1 eV too high for each Sn atom, as our fit to measured intermetallics also finds, with a wide scatter. That changes its energy above the hull only where elemental Sn is a competing phase."], "structure": {"cell": {"a": 3.544, "c": 9.063}, "sites": [["Ta", "4e", 0, 0, 0.3267], ["Sn", "2a", 0, 0, 0]], "relaxed_in": "r²SCAN", "starting_structure": "a calculated one from the Alexandria database"}, "values": {"sites": {"Sn": {"isomer_shift_mm_per_s": 1.47, "quadrupole_splitting_mm_per_s": 0.37, "Vzz_1e21_V_per_m2": -4.47, "asymmetry": 0, "Vzz_axis": "along c (towards a neighbouring Ta)"}}}, "ground_state": {"method": "r²SCAN", "program": "dft", "energy_above_hull_meV_per_atom": 41, "magnetic_order": "none"}, "notes_on_the_results": {"notes": ["By Löwdin's projections, Sn's valence shell holds 1.27 s and 2.93 p electrons, of which the p orbital along the axis of Vzz holds 1.02 electrons, and the two across it 0.96 each on average. These counts move charge from anions to cations, so they compare only between sites with like neighbours, and to about 0.03 electron. In our tests an imbalance of under 0.2 electron followed the gradient poorly. In a few test crystals an s electron was worth about +3.6 mm/s of shift, and a p electron −0.4."]}, "run_times": {"this_property": ["r²SCAN single point with electric field gradients (3 atoms, 18,432 k-points): 11 s on 16 vCPUs (AMD EPYC).", "r²SCAN single point with electric field gradients (3 atoms, 6,912 k-points): 16 s on 4 vCPUs (AMD EPYC).", "r²SCAN single point (3 atoms, 4,000 k-points): 14 s on 4 vCPUs (AMD EPYC).", "Together these used 4.9 vCPU-minutes."]}}